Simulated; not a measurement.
{"formula": "ZnInGaO4", "space_group": "R3m", "property": "lattice thermal conductivity", "of": {"temperature_K": 300}, "method": {"name": "the phonons' Boltzmann equation with three-phonon, four-phonon and isotope scattering, and wave-like tunnelling between branches, on forces from r²SCAN", "program": "The DFT code, phono3py 4.13 and FourPhonon 1.3, with our own scripts for the force constants", "known_error": "In our test of r²SCAN near 300 K on 44 crystals that are bonded in three dimensions, it lay typically 13% above single crystals' measured values and 50% above polycrystals', and one in ten was off by a factor of 2."}, "notes": ["The crystal is taken as perfectly ordered, and any mixing of its elements on one kind of site, as in a solid solution, would usually lower the conductivity, and greatly if their masses differ widely.", "The conductivity is a mean over directions, for the perfect lattice as it is at 0 K, whether or not that survives to this temperature.", "The force constants were fitted to the forces in 178 randomly displaced supercells, with Born charges found by perturbation theory with r²SCAN.", "The strongest bonds set the cubic forces' share, which says little of a loosely held atom.", "The carriers' medians are weighted by the heat that each mode carries, and that of the free path needn't be the product of the other two. These medians follow whichever modes still carry the heat, so more scattering can raise them.", "Branches are counted from the lowest at each wavevector.", "The phonons' mesh has 1,521 wavevectors, and a listed mode's share of the heat is that of all its equivalent wavevectors together. The modes nearest Γ also stand for the longer waves that the mesh misses, so their shares, and those of the lowest frequencies, depend on the mesh.", "Tunnelling between branches is in the conductivity, and is left out of the shares of the heat and of the medians. Tunnelling isn't calculated again for any figure in grains, with one isotope or without four-phonon scattering.", "The grains' walls are taken to scatter every phonon.", "Wavevectors q are in the reciprocal axes of the conventional cell.", "The remaining notes are on the crystal's structure and ground state.", "The gap of an oxide of Zn, Cd, In or tetravalent Sn in r²SCAN is often half the real one."], "structure": {"cell": {"a": 3.311, "c": 25.763}, "sites": [["Zn", "3a", 0, 0, 0], ["In", "3a", 0, 0, 0.2157], ["Ga", "3a", 0, 0, 0.4316], ["O", "3a", 0, 0, 0.0978], ["O", "3a", 0, 0, 0.3553], ["O", "3a", 0, 0, 0.5074], ["O", "3a", 0, 0, 0.9235]], "relaxed_in": "r²SCAN", "starting_structure": "a calculated one from the Materials Project"}, "values": {"conductivity_W_per_m_K": 22, "conductivity_by_axis_W_per_m_K": {"a": 25, "b": 25, "c": 17}, "isotopically_pure_conductivity_W_per_m_K": 23, "conductivity_in_100_nm_grains_W_per_m_K": 10, "lattice_thermal_diffusivity_mm2_per_s": 8.1, "isochoric_heat_capacity_MJ_per_m3_K": 2.77, "heat_carriers": {"median_free_path_nm": 130, "median_speed_km_per_s": 3.1, "median_lifetime_ps": 40, "percent_of_heat_capacity_that_carries_half_the_heat": 0.59}, "frequency_below_which_heat_is_carried_cm-1": {"50%": 63, "90%": 171}, "percent_of_heat_by_frequency_cm-1": {"0 to 25": 7, "25 to 50": 26, "50 to 75": 27, "75 to 100": 11, "100 to 125": 10, "125 to 150": 7, "150 to 175": 3, "175 to 200": 3, "200 to 225": 2, "over 225": 5}, "percent_of_heat_by_branch": {"1": 25, "2": 30, "3": 23, "4": 4, "5": 7, "6": 3, "7 to 21": 8}, "modes_that_carry_the_most_heat": [{"branch": 3, "at": "q = (1/13, 0, 0)", "equivalent_wavevectors": 6, "frequency_cm-1": 58, "speed_km_per_s": 6.3, "lifetime_ps": 73, "percent_of_heat": 5.6}, {"branch": 3, "at": "q = (0, 1/13, 1/3)", "equivalent_wavevectors": 6, "frequency_cm-1": 65, "speed_km_per_s": 6.3, "lifetime_ps": 69, "percent_of_heat": 4.4}, {"branch": 2, "at": "q = (1/13, 0, 0)", "equivalent_wavevectors": 6, "frequency_cm-1": 29, "speed_km_per_s": 3.4, "lifetime_ps": 190, "percent_of_heat": 4.1}, {"branch": 1, "at": "q = (1/13, 0, 1/3)", "equivalent_wavevectors": 6, "frequency_cm-1": 32, "speed_km_per_s": 3.1, "lifetime_ps": 230, "percent_of_heat": 3.6}, {"branch": 3, "at": "q = (1/13, 0, 1/3)", "equivalent_wavevectors": 6, "frequency_cm-1": 63, "speed_km_per_s": 6.1, "lifetime_ps": 58, "percent_of_heat": 3.5}, {"branch": 2, "at": "q = (0, 0, 1/3)", "equivalent_wavevectors": 2, "frequency_cm-1": 14, "speed_km_per_s": 3.1, "lifetime_ps": 1300, "percent_of_heat": 3.3}, {"branch": 1, "at": "q = (0, 0, 1/3)", "equivalent_wavevectors": 2, "frequency_cm-1": 14, "speed_km_per_s": 3.1, "lifetime_ps": 1300, "percent_of_heat": 3.3}, {"branch": 1, "at": "q = (1/13, 0, 0)", "equivalent_wavevectors": 6, "frequency_cm-1": 27, "speed_km_per_s": 3.0, "lifetime_ps": 190, "percent_of_heat": 3.2}], "heat_capacity_weighted_anharmonic_linewidth_percent_of_frequency": 1.4, "cubic_forces_at_classical_thermal_displacements_percent_of_harmonic": 16, "four_phonon_percent_of_heat_carrying_phonons_scattering": 6, "tunnelling_percent_of_conductivity": 1}, "ground_state": {"method": "r²SCAN", "program": "dft", "energy_above_hull_meV_per_atom": 22, "magnetic_order": "none"}, "notes_on_the_results": {"notes": ["The conductivity would be 6% higher without four-phonon scattering, and unchanged in the relaxation-time approximation.", "Our own correction for the longest sound waves, which phono3py's mesh samples poorly, gives 12% of the conductivity.", "A separate calculation of its harmonic spectrum, by frozen waves, found no imaginary mode at its own wavevectors."]}, "run_times": {"this_property": ["Drawing of randomly displaced supercells: 1 s on 4 vCPUs (AMD EPYC).", "r²SCAN single point, 180 runs: from 10 s (21 atoms, 18 k-points) to 69 s (35 atoms, 20 k-points) on 4 vCPUs, summing to 98 min.", "r²SCAN single point, 2 runs (35 atoms, 36 k-points): 23 to 27 s each on 16 vCPUs (AMD EPYC).", "r²SCAN DFPT permittivity and Born charges with their ground state (7 atoms, 256 k-points, 256-point k-mesh for the field's response in a reduced basis): 2.0 min on 16 vCPUs (AMD EPYC).", "phono3py and FourPhonon, phonon Boltzmann transport with three-phonon scattering and randomly sampled four-phonon processes, after a fit of force constants to given forces (7 atoms, 1,521 three-phonon q-points): 3.4 min on 16 vCPUs (Intel Xeon).", "Together these used 8.2 vCPU-hours."]}}